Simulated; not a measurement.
{"formula": "CdGeN2", "space_group": "I-42d", "property": "point defect", "of": {"defect": "Ge vacancy"}, "method": {"name": "r²SCAN supercell at one k-point, searched from several starting structures in PBEsol, corrected for its size, and set against HSE06's band edges", "program": "VASP 6.6.1, with our DFT code for the band edges and the permittivity, and pydefect 0.10.1 for the correction"}, "notes": ["Charges from +4 to −4 were calculated, in a supercell of 64 atoms whose images lie 9.8 Å apart. There, at one mean-value k-point, away from Γ, VASP relaxed 61 defect structures with PBEsol, and then, with r²SCAN, the best at each charge that the defect held. A relaxation stops, often at its first step in the second functional, once it is predicted to gain under 4 meV more in the first or 8 meV in the second, and that gain is counted. One that runs out of steps may have up to 50 meV left. The size correction (after Kumagai and Oba) uses a static permittivity of 11.3 to 12.5 by axis.", "At a charge of −2 or above, the vacancy's holes can bond the anions around it in many ways. So further starting structures brought those anions together, or moved one towards the empty site. The most promising new structures, if any, were also relaxed in r²SCAN, and count where it finds them clearly lower. A still lower one isn't ruled out.", "The remaining notes are on the crystal's structure and ground state.", "The gap in r²SCAN is typically 20 to 30% too narrow, by our tests."], "caution": "Some of these results are doubtful; see the notes after them.", "values": {"host_band_gap_eV": 2.02, "stable_charges": null, "transition_levels": [{"charges": "+4/+2", "above_valence_band_eV": 0.51, "below_conduction_band_eV": 1.51}, {"charges": "+2/+1", "above_valence_band_eV": null, "below_conduction_band_eV": null}, {"charges": "+1/0", "above_valence_band_eV": null, "below_conduction_band_eV": null}], "formation_energy_with_fermi_level_at_valence_band_top_eV": {"+4": 1.82, "+3": 2.37, "+2": 2.84, "+1": null, "0": 6.18, "-1": 8.43}, "formation_energy_with_fermi_level_in_mid_gap_eV": null, "growth_for_these_energies": {"chemical_potentials_from_elements_at_0_K_eV": {"Ge": -0.38}, "in_equilibrium_with": ["elemental Cd", "solid Ge₃N₄ from the Materials Project"]}, "unpaired_electrons": {"+4": 0, "+2": 0, "+1": 1, "0": 0}}, "structure": {"cell": {"a": 4.92, "c": 8.624}, "sites": [["Cd", "4a", 0, 0, 0], ["Ge", "4b", 0, 0, 0.5], ["N", "8d", 0.3186, 0.25, 0.125]], "relaxed_in": "r²SCAN", "starting_structure": "a calculated one from the Materials Project"}, "ground_state": {"method": "r²SCAN", "program": "our DFT code", "energy_above_hull_meV_per_atom": 10, "magnetic_order": "none"}, "notes_on_the_results": {"notes": ["Aligned by the mean electrostatic potential, HSE06's valence-band top lies 0.55 eV below r²SCAN's, and its conduction-band bottom 0.21 eV above r²SCAN's, whose gap is 1.27 eV with the supercell's settings. Unless it is said below, a deep level stays put while those edges move, so its depth changes by that edge's shift.", "The level (+4/+2) takes more than one electron at once, but there the charge +3 lies 0.04 eV higher, so near that a negative U isn't shown. The charges' crossing (+2/0) lies 1.67 eV above the valence-band top. No negative state was found to be stable in the gap (though the crossing (0/−1) lies only 0.22 eV inside the conduction band).", "At a charge of 0, one N atom nearby moves 2.1 Å, into the empty site, and then has 3 N at 1.45 to 1.53 Å. At a charge of +2, one N atom nearby moves 2.4 Å, into the empty site, and then has 3 N at 1.37 Å. At a charge of +4, one N atom nearby moves 2.4 Å, into the empty site, and then has 3 N at 1.37 Å. At a charge of +1 the defect has the localised electron. 30% of its orbital is on one N, with 23% in all on two more N nearby. The first N's 2 bonds to Cd, of 2.90 to 3.15 Å, lengthen by 0.05 Å.", "By these energies the crystal can't form from N₂ at 1000 K and 1 bar (−1.03 eV for N), so the growth that needs the least of that gas is taken, whether or not it is the best.", "The following capture's numbers are only for information, and aren't settled, since the energy of one of its two charges isn't. At a charge of +1 the defect can capture a hole from the valence-band top, which frees 1.37 eV. The atoms then move, by 1.4 amu^½ Å in mass-weighted distance, and give 0.53 eV to phonons, so the emission peaks at 0.84 eV. Of that relaxation, 0.15 eV is the correction for the cell's size, mostly for the ions' polarisation beyond it. The motion and its forces are only those within the cell. By the forces that set off that motion, the phonons' mean energy is 76 meV, and so the Huang–Rhys factor is 7.0. That makes the band 0.48 eV wide at half its height in the cold, and 0.50 eV at 300 K. The two states' parabolas cross 0.33 eV up, which is the classical barrier to capture without light. Any error in HSE06's gap passes into these energies.", "At a charge of +1 the electron is loosely trapped. In our tests such ones came out up to 1.1 eV deeper than in HSE06, so that charge's energy and levels aren't settled. That charge may be the lowest in mid-gap, so the energy there isn't settled.", "These numbers aren't settled, and are only for information. The charges that came out stable are +4, +2, +1 and 0. With the Fermi level at the valence-band top, the formation energy came out at 4.21 eV at a charge of +1. A localised carrier's energy is from an orbital of the distorted cell without it, and moves with its band edge from r²SCAN to HSE06. Counted from the valence-band top, the runs put the level (+2/+1) at 1.37 eV and the level (+1/0) at 1.97 eV. In mid-gap the formation energy came out at 4.87 eV.", "With the Fermi level at the valence-band top, the formation energy is 11.84 eV at a charge of −2, 14.37 eV at −3 and 17.36 eV at −4. By these runs those charges are never stable, and in a larger cell the defect may not keep them.", "The size correction reaches 1.6 eV, so the energy at a charge of +4 is less sure. The level (+4/+2) lies inside r²SCAN's own valence band, and would leave the gap if it moved with that edge to HSE06's. At a charge of 0, +2 and +4 it has in effect become N on Ge's site beside a vacancy of N. No barrier to that change was calculated, so a plain vacancy may persist, with other levels. Only the nearest neighbours are listed, so longer bonds may be left out.", "The remaining notes are on the crystal's structure and ground state.", "The crystal lies 10 meV per atom above another structure of this formula, one from the Materials Project in space group Pna2_1."], "on_the_method": {"known_error": "This sort of defect wasn't checked systematically, but donors' levels deeper than 0.1 eV were 0.4 eV from measured ones on average, and anion vacancies' 0.6 eV; formation energies were 0.5 eV off for Schottky and Frenkel pairs, nearly all in halides, and a like calculation of neutral oxygen vacancies was 0.8 eV off."}}, "run_times": {"this_property": ["Our DFT code, r²SCAN single point (8 atoms, 5×5×5 k-mesh): 8 s on 4 vCPUs (AMD EPYC).", "Our DFT code, HSE06 single point with band energies (8 atoms, 128 k-points, bands at 1 k-point): 18 s on 16 vCPUs (AMD EPYC).", "Our DFT code, r²SCAN single point with band energies (8 atoms, 6×6×6 k-mesh, bands at 4 k-points): 10 s on 4 vCPUs (AMD EPYC).", "Our DFT code, r²SCAN DFPT Γ-point phonons, permittivity and Born charges with their ground state (8 atoms, 200 k-points, 600-point k-mesh for the density and further k-points of its own for the field's response): 42 s on 16 vCPUs (AMD EPYC).", "pydefect, finite-size charge corrections, 63 runs: 2 to 3 s each on 4 vCPUs (AMD EPYC), summing to 2.4 min.", "Its runs, timed or not, include those on the perfect crystal, and any on an element, but not those behind its hull of competing phases."]}}